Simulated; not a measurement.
{"formula": "ScMg3Ag", "space_group": "C2/m", "property": "plasma frequency and Fermi velocity", "method": {"name": "r²SCAN", "program": "The DFT code and BoltzTraP2 26.3.1", "known_error": "In our tests on 28 metals, its plasma frequencies missed the measured ones by 13% in the median and were mostly too high, most of all in the magnets Fe and FeSn, at 1.7 and 2.6 times the measured."}, "notes": ["BoltzTraP2 interpolated the bands from 6000 irreducible k-points. The sums over the Fermi surface are at 300 K, without spin–orbit coupling. The plasma frequency is Drude's, unscreened. All electrons are taken to have one mean free path λ, which isn't calculated. Correlations that make electrons heavier are left out."], "structure": {"cell": {"a": 14.128, "b": 4.892, "c": 6.298, "beta": 101.91}, "sites": [["Sc", "4i", 0.1013, 0, 0.4412], ["Mg", "4i", 0.099, 0, 0.9325], ["Mg", "4i", 0.3007, 0, 0.2938], ["Mg", "4i", 0.3169, 0, 0.7999], ["Ag", "4i", 0.4917, 0, 0.2581]], "relaxed_in": "r²SCAN", "starting_structure": "a calculated one from the Alexandria database"}, "values": {"plasma_frequency_eV": 3.62, "rms_fermi_velocity_1e5_m_per_s": 4.12, "resistivity_times_mean_free_path_1e-16_ohm_m2": 17.2, "lowest_plasma_frequency_eV": 3.32, "highest_plasma_frequency_eV": 3.85, "resistivity_times_mean_free_path_along_best_axis_1e-16_ohm_m2": 15.8, "resistivity_times_mean_free_path_along_worst_axis_1e-16_ohm_m2": 20.7}, "ground_state": {"method": "r²SCAN", "program": "dft", "energy_above_hull_meV_per_atom": 91, "magnetic_order": "none"}, "notes_on_the_results": {"notes": ["The plasma frequency is 3.85 eV at 17° from c, 3.68 along b and 3.32 at 17° from the normal to the bc plane, with a root mean square of 3.62. On their own k-mesh, these sums have 0.63 states per eV and atom at the Fermi level.", "The resistivity times λ is 15.8 × 10⁻¹⁶ Ω m² along b, 15.9 at 25° from c and 20.7 at 12° from [101], with a harmonic mean of 17.2."]}, "run_times": {"this_property": ["r²SCAN single point with band energies, 13 runs (10 atoms, 243 k-points): from 7 s (bands at 102 k-points) to 65 s (bands at 1,500 k-points) on 16 vCPUs, summing to 4.4 min.", "BoltzTraP2, band interpolation and Boltzmann transport, 4 runs (10 atoms, 7 bands): from 5 s (102 irreducible k-points) to 29 s (2,008 irreducible k-points) on 4 vCPUs (AMD EPYC), summing to 47 s.", "BoltzTraP2, band interpolation and Boltzmann transport (10 atoms, 7 bands, 6,000 irreducible k-points): 76 s on 32 vCPUs (AMD EPYC).", "Together these used 1.9 vCPU-hours."]}}